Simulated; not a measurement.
{"formula": "ZnInGaO4", "space_group": "R3m", "property": "point defect", "of": {"defect": "Gd on In's site"}, "method": {"name": "r²SCAN supercell at one k-point, searched from several starting structures in PBEsol, relaxed in VASP, given its energies by single points in our DFT code, corrected for its size, and set against HSE06's band edges, with the 4f electrons of Gd held in the core, as many as Gd³⁺ has, but only in VASP", "program": "VASP 6.6.1 for the supercells' structures, with our DFT code for their energies, our DFT code for the band edges and the permittivity, and pydefect 0.10.1 for the correction", "known_error": "This sort of defect wasn't checked systematically, but donors' levels deeper than 0.1 eV were 0.4 eV from measured ones on average, and anion vacancies' 0.6 eV; any level at which the 4f shell of Gd gains or loses an electron is missing, and so is any charge that needs one; formation energies were 0.5 eV off for Schottky and Frenkel pairs, nearly all in halides, and a like calculation of neutral oxygen vacancies was 0.8 eV off. All those tests but the oxygen vacancies' had VASP's energies for the supercells, and not our DFT code's. The cells weren't relaxed again in our DFT code, which would usually change the energies only slightly."}, "notes": ["Charges from +2 to −2 were calculated, in a supercell of 63 atoms whose images lie 9.9 Å apart. There, at one mean-value k-point, away from Γ, VASP relaxed 25 defect structures with PBEsol, and then, with r²SCAN, the best at each charge that the defect held. A relaxation stops, often at its first step in the second functional, once it is predicted to gain under 4 meV more in the first or 8 meV in the second, and that gain is counted. One that runs out of steps may have up to 50 meV left. The size correction (after Kumagai and Oba) uses a static permittivity of 9.4 to 13.0 by axis.", "O₂ is taken as no richer than at 1000 K and 1 bar, and all else is at 0 K.", "An electron that might trap itself beside it wasn't sought. Only the nearest neighbours are listed, so longer bonds may be left out. HSE06 often makes so wide a gap too narrow, by a few tenths of an eV or, in the widest, by over 2 eV, so levels may lie further from one edge or both than is given, and one just inside the true gap may be missed. The edges' error also passes into the formation energies of charged states, and of those with a shallow or localised carrier.", "The remaining notes are on the crystal's structure and ground state.", "The gap of an oxide of Zn, Cd, In or tetravalent Sn in r²SCAN is often half the real one."], "caution": "Some of these results are doubtful; see the notes after them.", "values": {"host_band_gap_eV": 3.01, "stable_charges": [0], "further_charges_may_be_stable": true, "transition_levels": [], "formation_energy_with_fermi_level_at_valence_band_top_eV": {"0": 0.69}, "formation_energy_with_fermi_level_in_mid_gap_eV": 0.69, "growth_for_these_energies": {"favours_the_defect": "most", "chemical_potentials_from_elements_at_0_K_eV": {"Gd": -4.82, "In": 0.0}, "in_equilibrium_with": ["the phases into which the crystal would decompose, in its place", "solid In₂O₃ from the Materials Project", "solid ZnO from the Materials Project", "solid ZnGa₂O₄ from the Materials Project", "solid Gd₃Ga₅O₁₂ from the Materials Project"]}}, "structure": {"cell": {"a": 3.311, "c": 25.764}, "sites": [["Zn", "3a", 0, 0, 0], ["In", "3a", 0, 0, 0.2157], ["Ga", "3a", 0, 0, 0.4316], ["O", "3a", 0, 0, 0.0977], ["O", "3a", 0, 0, 0.3553], ["O", "3a", 0, 0, 0.5074], ["O", "3a", 0, 0, 0.9235]], "relaxed_in": "r²SCAN", "starting_structure": "a calculated one from the Materials Project"}, "ground_state": {"method": "r²SCAN", "program": "our DFT code", "energy_above_hull_meV_per_atom": 22, "magnetic_order": "none"}, "notes_on_the_results": {"notes": ["Aligned by the mean electrostatic potential, HSE06's valence-band top lies 0.96 eV below r²SCAN's, and its conduction-band bottom 0.29 eV above r²SCAN's, whose gap is 1.76 eV with the supercell's settings. Unless it is said below, a deep level stays put while those edges move, so its depth changes by that edge's shift.", "The formation energies and levels are from single points in our DFT code with r²SCAN, at the same k-point, on the structures that VASP relaxed: the perfect cell's and the defect's at charges of +2 and 0. The elements' energies are our DFT code's too, as the chemical potentials are. The structures, the spins, the orbitals that decide which states count, the trapped hole's binding and the relaxation that follows a capture are VASP's. So are r²SCAN's own gap and band edges above. In our DFT code, Gd's seven 4f electrons are in the valence, with their spins parallel to any others.", "With r²SCAN, VASP also ran the states that are stable or nearly so in a larger supercell, of 175 atoms whose images lie 12.8 Å apart, but at a charge of +1, a carrier that was held in the first cell didn't stay localised there. So they all keep the first cell's energies, of which that state's is less sure than usual. In the larger cell the trapped hole spread out. So it isn't settled that the hole traps itself, and its trapped structure may come from the first cell's small size.", "At a charge of 0, it has 7 O at 2.28 to 2.63 Å, where In had 6 O at 2.19 Å. At a charge of +1 the defect has the localised hole. 28% of its orbital is on one Zn, with 50% in all on four O nearby. The Zn's 4 bonds to O, of 1.97 to 2.01 Å, shorten by between 0.00 and 0.03 Å.", "These energies put the crystal 22 meV per atom above its competing phases of other formulas, which is within the functional's error, so it is taken as level with them, which narrows the chemical potentials' range or fixes them.", "The following capture's numbers are only for information, and aren't settled, since the energy of one of its two charges isn't. At a charge of +1 the defect can capture an electron from the conduction-band bottom, which frees 2.66 eV. The atoms then move, by 1.9 amu^½ Å in mass-weighted distance, and give 0.67 eV to phonons, so the emission peaks at 1.99 eV. Of that relaxation, 0.28 eV is the correction for the cell's size, mostly for the ions' polarisation beyond it. The motion and its forces are only those within the cell. By the forces that set off that motion, the phonons' mean energy is 57 meV, and so the Huang–Rhys factor is 12. That makes the band 0.46 eV wide at half its height in the cold, and 0.51 eV at 300 K. The two states' parabolas cross 1.5 eV up, which is the classical barrier to capture without light. Any error in HSE06's gap passes into these energies.", "In VASP the 4f electrons of Gd are held in the core, so any band edge, level or trapping that they would bring is left out.", "At a charge of +1 the hole was trapped only in the first supercell, so it may be shallow, and that charge's energy and levels aren't settled. Whether a charge more positive than 0 is stable isn't known, since that turns on an energy that this method can't give.", "These numbers aren't settled, and are only for information. With the Fermi level at the valence-band top, the formation energy came out at 1.27 eV at a charge of +2 and 0.34 eV at +1. A localised carrier's energy is from an orbital of the distorted cell without it, and moves with its band edge from r²SCAN to HSE06. Counted from the valence-band top, the runs put the level (+1/0) at 0.35 eV."]}, "run_times": {"this_property": ["Our DFT code, r²SCAN single point, 4 runs: from 4 s (7 atoms, 121 k-points) to 41 s (63 atoms, 1 k-point, spin-polarised) on 4 vCPUs, summing to 97 s.", "Our DFT code, HSE06 single point with band energies (7 atoms, 121 k-points, bands at 3 k-points): 31 s on 16 vCPUs (AMD EPYC).", "Our DFT code, r²SCAN single point with band energies (7 atoms, 432 k-points, bands at 4 k-points): 5 s on 4 vCPUs (AMD EPYC).", "Our DFT code, r²SCAN DFPT Γ-point phonons, permittivity and Born charges with their ground state (7 atoms, 256 k-points, further k-points of its own for the field's response): 15 s on 16 vCPUs (AMD EPYC).", "pydefect, finite-size charge corrections, 26 runs: 2 s each on 4 vCPUs (Intel Xeon), summing to 52 s.", "Its runs, timed or not, include those on the perfect crystal, and any on an element, but not those behind its hull of competing phases."]}}